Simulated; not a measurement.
{"formula": "Ba4InBi", "space_group": "C2/c", "property": "relaxed structure and formation energy", "method": {"name": "r²SCAN", "program": "dft", "known_error": "On alloys and other crystals with few anions or none in our tests, it missed measured formation enthalpies by 0.05 eV per atom and volumes by 1.5% on average. Its competing phases and elements may have used any of our builds. Put on one zero, their energies agreed within 0.13 meV per atom in nine of ten, but about one magnetic run in fifty ended in another state."}, "notes": ["A learned potential took the relaxation's first steps, and DFT finished it. No distortion of lower symmetry was looked for, except any that an order of spins or orbitals brings, so the crystal may be unstable against one.", "The hull is built from a list of measured and predicted phases of these elements, in the same method. Most of those were relaxed by a learned potential and then loosely by DFT, which in a few left the potential's cell as it was.", "Without spin–orbit coupling, which lowers free atoms of Tl, Pb, Bi and Po, the cohesive energy is too high.", "The states at the Fermi level are averaged over about 0.1 eV.", "A label such as Ba1 counts that element's sites, in the structure's order.", "The formation energy is relative to bcc Ba, tetragonal In and rhombohedral Bi.", "Our list of phases has no other structure of this formula, so none was compared."], "caution": "Some of these results are doubtful; see the notes after them.", "structure": {"cell": {"a": 11.088, "b": 15.8, "c": 7.957, "beta": 122.4}, "sites": [["Ba", "8f", 0.1229, 0.179, 0.0906], ["Ba", "8f", 0.1976, 0.4414, 0.2723], ["In", "4e", 0, 0.9994, 0.25], ["Bi", "4e", 0, 0.6348, 0.25]], "relaxed_in": "r²SCAN", "before_relaxation": {"source": "a calculated one from the Alexandria database", "space_group": "C2/c", "cell": {"a": 11.154, "b": 15.89, "c": 7.943, "beta": 122.27}, "sites": [["Ba", "8f", 0.123, 0.1787, 0.0909], ["Ba", "8f", 0.197, 0.4414, 0.2719], ["In", "4e", 0, 0.9989, 0.25], ["Bi", "4e", 0, 0.6358, 0.25]]}}, "values": {"formation_energy_eV_per_atom": -0.679, "energy_above_hull_meV_per_atom": 58, "cohesive_energy_eV_per_atom": 2.82, "band_gap_eV": 0.0, "states_at_fermi_level_per_eV_per_atom": 0.39, "unenhanced_sommerfeld_coefficient_mJ_per_K2_per_mol_of_atoms": 0.92, "density_g_per_cm3": 4.93, "volume_Å3_per_atom": 49.04, "magnetic_order": "ferromagnetic", "kind_of_order_is_decided_in_this_method": false, "net_moment_μB_per_formula_unit": 0.87, "formation_energy_with_spin_orbit_eV_per_atom": -0.674, "band_gap_with_spin_orbit_eV": 0.0, "states_at_fermi_level_with_spin_orbit_per_eV_per_atom": null, "dimensions_of_bonding": 3, "is_polar": false, "nearest_neighbours_Å": {"Ba–In": 3.57, "Ba–Bi": 3.71}, "neighbours": {"Ba1": "2 In at 3.63 and 3.66 Å, 2 Bi at 3.73 Å and 8 Ba at 4.11 to 4.74 Å", "Ba2": "2 In at 3.57 and 3.59 Å, 2 Bi at 3.71 Å and 6 Ba at 4.11 to 4.41 Å", "In": "8 Ba at 3.57 to 3.66 Å", "Bi": "8 Ba (4 at 3.71 and 4 at 3.73 Å)"}, "shortest_distances_of_other_pairs_Å": {"In–In": 3.98}, "lowest_mixture_of_other_formulas": [{"formula": "Ba28In11", "space_group": "Imm2", "share_of_atoms": 0.51, "formation_energy_eV_per_atom": -0.395, "structure_is_by_analogy": true}, {"formula": "Ba5Bi3", "space_group": "P6_3/mcm", "share_of_atoms": 0.444, "formation_energy_eV_per_atom": -1.145, "structure_is_from": "the Materials Project"}, {"formula": "BaIn", "space_group": "Cmcm", "share_of_atoms": 0.046, "formation_energy_eV_per_atom": -0.579, "structure_is_from": "the Materials Project"}], "energy_above_that_mixture_meV_per_atom": 58}, "notes_on_the_results": {"notes": ["The values with spin–orbit coupling rest on a further run, with no atom moved and the spins started along c. All the others leave it out. Its states at the Fermi level have no value with spin–orbit coupling, since the further runs, on their own k-points, don't agree well enough with the ground state.", "The magnetic order is undecided, since a rougher run with opposed spins, which are slight within the atomic spheres, ended near or below parallel spins and wasn't followed up. DFT often gives a metal weak moments that the real one lacks, so this one's may not be real."]}, "run_times": {"relaxation_and_ground_state": ["The learned potential PET-MAD, first guess at the structure, which DFT may not use (12 atoms): 12 s on 4 vCPUs (AMD EPYC).", "r²SCAN single point (12 atoms, 16 k-points, spin-polarised): 27 s on 4 vCPUs (AMD EPYC).", "r²SCAN single point, 8 runs (12 atoms, 80 k-points, light settings): from 10 s to 76 s (spin-polarised) on 16 vCPUs (AMD EPYC), summing to 4.5 min.", "r²SCAN relaxation, 5 runs (12 atoms): from 20 s (75 k-points, 5 steps) to 64 s (75 k-points, spin-polarised, 6 steps) on 16 vCPUs (AMD EPYC), summing to 3.1 min.", "r²SCAN single point with band energies (12 atoms, 175 k-points, bands at 125 k-points, spin-polarised): 79 s on 16 vCPUs (AMD EPYC).", "r²SCAN single point with density of states (12 atoms, 36 k-points, 288-point k-mesh for the density of states, spin-polarised): 43 s on 16 vCPUs (AMD EPYC).", "r²SCAN+SOC single point with density of states (12 atoms, 36 k-points, 288-point k-mesh for the density of states): 2.2 min on 16 vCPUs (AMD EPYC).", "Together these used 3.2 vCPU-hours."]}}